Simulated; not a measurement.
{"property": "capture of carriers at a defect's level", "host": "4H-SiC", "formula": "SiC", "space_group": "P6_3mc", "defect": "B on a site of C next to Sc on a site of Si", "symbol": "B_C–Sc_Si", "level": "(+3/+2)", "lies_on": "the hexagonal site of C and the hexagonal site of Si", "series": ["Capture at the levels of B_C–Sc_Si in 4H-SiC", "Capture at the (+3/+2) level of B_C in 4H-SiC, alone and with a neighbouring defect", "Capture at the (+3/+2) level of Sc_Si in 4H-SiC, alone and with a neighbouring defect"], "method": "Every value is calculated by DFT, and not measured, in our plane-wave PAW DFT code. Each is under its method's name: the screened hybrid HSE06; DD-r²SCAN, which is r²SCAN with a share of 1/ε∞ = 0.151 of unscreened exact exchange; the middle-range hybrid HISS; or plain r²SCAN, whose gap is too narrow. The cell has 160 sites, on r²SCAN's lattice, with a shifted 2×2×2 k-mesh and smooth cutoffs centred on 390 eV (HSE06, DD-r²SCAN, HISS and r²SCAN). Each charge's start came from a search of many sites, shapes and spins in r²SCAN and HSE06, on an earlier build. HSE06 relaxed those starts. To find two states that a downhill path joins, one charge's structure is then given the other charge and relaxed. Each method relaxed both states at those spins, and followed each along the line through the minima, with closed shells kept unpolarised. Lower electronic states were searched for at both minima's structures, and not at the other points. The points take a looser SCF tolerance than the default, which moved a test's energy by under 0.2 meV. Where the carrier leaves its orbital on the defect, the difference of the two curves is extended as a straight line. Levels have Kumagai and Oba's correction (Phys. Rev. B 89, 195205), and count from that method's own band edges. The ions beyond the cell are added, as a second vibration that a point charge displaces, to the relaxation energies, Huang–Rhys factors, light, barriers and cross-sections. Cross-sections follow Alkauskas, Yan and Van de Walle (Phys. Rev. B 90, 075202), on each method's anharmonic curves. All take HSE06's electron–phonon coupling with the bands within 26 meV of the edge, uncorrected for the cell's charge, and a point charge's Sommerfeld factor at HSE06's harmonic mean mass. That analysis is by our own code. There is no spin–orbit coupling, dispersion term, vibrational entropy or narrowing of the gap by vibrations.", "lab_check": {"result": "This kind missed most of the marks that were set before it was compared with measurements. Only its levels passed. The figures are HSE06's, mostly for Si, Ge and GaN, and no gate oxide or silicon nitride was checked.", "levels": "Passed in HSE06 and DD-r²SCAN, and missed in the other two. 55 of 57 were found, and missed by 0.13 eV on average (10% of the gap), and by up to 0.67. DD-r²SCAN's missed by 0.13, HISS's by 0.18 and r²SCAN's by 0.28. Differences within a host missed by 0.14 eV, which is 90% of their mean size, though those over 0.2 eV had the right sign in 93% of pairs. The only three in oxides (Ga₂O₃ and ZnO) were all about 0.4 eV too shallow (34 to 71% of their depth). HSE06's gaps of GaN and AlN are 8% too narrow, and the other hybrids' 5 to 16% too wide. Oxides' gaps may be further off.", "relaxation_energies": "Missed. 20 were too large by 0.17 eV on average (53% of the measured mean), as an offset and not a factor, and the other hybrids' were larger still. In GaN about 0.07 eV of that comes from how the measured ones are defined. Changes within a host were good to 28%, and those over 0.1 eV had the right sign in 96% of pairs. Ten phonon energies were 37% too low, largely as they leave out the ions beyond the cell.", "light": "Missed. All 16 energies were too low, by 0.45 eV on average (17%; DD-r²SCAN's missed by 12% and HISS's by 11%) and by up to 1.3 in ZnO, though changes over 0.2 eV within a host all had the right sign. Ten widths in GaN were within 11% on average, but their order was unreliable.", "cross_sections": "Missed badly. 30 of 44 got a value. The 16 that release under three times their relaxation energy were off by a median factor of 10, and by up to 10⁵. The other 14 were off by a median factor of about 6,000, and by up to 10¹⁰ or more, nearly all too low, as were all 7 at attractive centres.", "barriers": "Missed. The cross-sections' own had a value for only 11, which missed by 0.02 eV on average, or as much as their size. Of the 16 classical barriers on the curves, 8 were under 0.1 eV, and the rest were 0.12 to 2.3 eV. So a high barrier or a small cross-section here doesn't show that the real capture is slow."}, "known_error": "A random sample, of 69 levels of 25 defects, was repeated in HSE06 in a cell about twice as large, at one k-point. In gaps over 2 eV the levels moved by 0.3% of the gap on average, the relaxation energies by 1.5% of their mean and the barriers by 5% of theirs. In narrower gaps those were 1.3%, 7% and 27%, the last mostly in a few cases. Cross-sections typically moved under twofold, but at worst by over 10⁵ (in Ge). By the later, fuller set of those repeats, about one in nine distances between the minima, and one in seven Huang–Rhys factors, moved by 10% or more. Searching 26 crossings in all coordinates changed their barriers by about 20% of their mean, and lowered 5 by over 0.1 eV. In a small cell, VASP's HSE06 repeated 172 sums of the two relaxation energies to 0.3% of their mean in the wider gaps, and to 0.5% in the narrower. In one more it ended in another electronic state, and was 55% higher. A barrier that rests on an extended curve is rough. Searching 61 defects again, with three times the random moves, found a lower state at 7 of their 183 stable charges (4%).", "definitions": "Q is the mass-weighted distance along the straight line from the higher charge's minimum (x = 0) to the lower's (x = 1). A charge's relaxation energy is its energy at the other's structure above its own minimum. Its phonon energy is from the cell's curvature along Q about that minimum, and its Huang–Rhys factor counts the phonons in its relaxation. A barrier on the curves is the least classical energy at which the two states meet, with the carrier at its band's edge. Tunnelling or a crossing off the line can make a real activation energy far lower, and a repulsive centre's field adds to it. Marcus's is (released − λ)²/4λ, for the mean relaxation energy λ, where the two are within twofold. A capture is inverted if it releases more than the final charge's relaxation energy. Light's energies are vertical ones, between the level and that band's edge. They're given where they lie in the gap and both charges keep the carrier on the defect, and don't show that it glows. A width is at half height, for a Gaussian. It takes one vibration along the line for all those in the cell, and so is narrower than they would give wherever soft and stiff ones both take part. A cross-section is for direct capture by many phonons alone, into one final structure, and is the coefficient over √(3kT/m), with the density-of-states mass. It leaves out capture through excited or hydrogen-like states, other vibrations, Auger capture and light, so a real one can be far larger. The carrier is taken to be in its band, though many oxides trap holes by themselves. A host's atom between the sites, with an empty site beside it, has sometimes just swung aside by about 1 Å, with its bonds whole. A small v is a vacancy.", "notes_with_values_in_HSE06_unless_they_name_another_method": ["Some of these results are doubtful; see the notes after them."], "band_gap_eV": {"HSE06": 3.14, "DD-r²SCAN": 3.5, "HISS": 3.68, "r²SCAN": 2.61}, "level_above_valence_band_eV": {"HSE06": 0.33, "DD-r²SCAN": 0.45, "HISS": 0.66, "r²SCAN": -0.03}, "distance_between_the_minima_u½Å": {"HSE06": 1.08, "DD-r²SCAN": 1.08, "HISS": 1.1, "r²SCAN": 2.45}, "longest_move_of_an_atom_Å": {"HSE06": 0.17, "DD-r²SCAN": 0.17, "HISS": 0.18, "r²SCAN": 0.32}, "part_of_each_relaxation_energy_from_ions_beyond_the_cell_eV": 0.09, "states": [{"charge": 3, "net_spin_μB": 1, "structure_in_HSE06": "One B lies 0.83 Å from a 4-fold site of Si, with 3 C at 1.60 to 1.73 Å and 1 Sc at 2.06 Å. One Sc lies between the sites, with 1 B at 2.06 Å, 5 C at 2.15 to 2.67 Å and 3 Si at 2.39 to 2.74 Å. Those two atoms are 2.06 Å apart.", "relaxation_energy_eV": {"HSE06": 0.34, "DD-r²SCAN": 0.35, "HISS": 0.39, "r²SCAN": 0.3}, "phonon_energy_meV": {"HSE06": 42, "DD-r²SCAN": 43, "HISS": 45, "r²SCAN": 20}, "Huang_Rhys_factor": {"HSE06": 6.8, "DD-r²SCAN": 6.9, "HISS": 7.5, "r²SCAN": 11.0}}, {"charge": 2, "net_spin_μB": 0, "structure_in_HSE06": "One B lies 0.82 Å from a 4-fold site of Si, with 3 C at 1.63 to 1.70 Å and 1 Sc at 1.99 Å. One Sc lies between the sites, with 1 B at 1.99 Å, 5 C at 2.16 to 2.68 Å and 3 Si at 2.31 to 2.71 Å. A 4-fold site of C is empty, 2.72 Å from the B and 1.00 Å from the Sc. Those two atoms are 1.99 Å apart.", "relaxation_energy_eV": {"HSE06": 0.35, "DD-r²SCAN": 0.36, "HISS": 0.4, "r²SCAN": 0.42}, "phonon_energy_meV": {"HSE06": 46, "DD-r²SCAN": 47, "HISS": 49, "r²SCAN": 22}, "Huang_Rhys_factor": {"HSE06": 6.4, "DD-r²SCAN": 6.5, "HISS": 7.1, "r²SCAN": 16.0}}], "electron_capture": {"reaction": "B_C–Sc_Si(+3) + e⁻ → B_C–Sc_Si(+2)", "centre": "attractive", "energy_released_eV": {"HSE06": 2.81, "DD-r²SCAN": 3.05, "HISS": 3.02, "r²SCAN": 2.63}, "barrier_rests_on_an_extended_curve_in": "HSE06, DD-r²SCAN, HISS and r²SCAN", "barrier_on_the_curves_eV": {"HSE06": "over 2.5", "DD-r²SCAN": "over 2.5", "HISS": "over 2.5", "r²SCAN": "over 2.5"}, "Marcus's_barrier_eV": {"HSE06": "over 2.5", "DD-r²SCAN": "over 2.5", "HISS": "over 2.5", "r²SCAN": "over 2.5"}, "emitted_light_eV": {"HSE06": 2.46, "DD-r²SCAN": 2.69, "HISS": 2.62, "r²SCAN": 2.21}, "its_width_at_0_K_eV": {"HSE06": 0.34, "DD-r²SCAN": 0.35, "HISS": 0.36, "r²SCAN": 0.31}, "absorbed_light_that_frees_the_carrier_eV": {"DD-r²SCAN": 3.4, "HISS": 3.42}, "doubts_on_the_cross_section": "In HSE06 the capture releases over three times its relaxation energy, where one vibration gives far too little, and other routes usually take over. An attractive centre often captures much faster through its hydrogen-like states.", "direct_multiphonon_cross_section_at_300_K_cm²": {"HSE06": "under 1e-24", "DD-r²SCAN": "under 1e-24", "HISS": "under 1e-24"}, "in_HSE06": {"coupling_eV_per_u½Å": 0.038, "coupling_taken_at": "B_C–Sc_Si(+2)", "Sommerfeld_factor_at_300_K": 28.0}}, "hole_capture": {"reaction": "B_C–Sc_Si(+2) + h⁺ → B_C–Sc_Si(+3)", "centre": "repulsive", "energy_released_eV": {"HSE06": 0.33, "DD-r²SCAN": 0.45, "HISS": 0.66, "r²SCAN": -0.03}, "barrier_on_the_curves_eV": {"HSE06": 0.0, "DD-r²SCAN": 0.01, "HISS": 0.05}, "Marcus's_barrier_eV": {"HSE06": 0.0, "DD-r²SCAN": 0.01, "HISS": 0.04, "r²SCAN": 0.1}, "emitted_light_eV": {"DD-r²SCAN": 0.1, "HISS": 0.26}, "absorbed_light_that_frees_the_carrier_eV": {"HSE06": 0.68, "DD-r²SCAN": 0.81, "HISS": 1.06, "r²SCAN": 0.4}, "doubts_on_the_cross_section": "A point charge overstates the repulsion of so heavy or weakly screened a carrier.", "direct_multiphonon_cross_section_at_300_K_cm²": {"HSE06": 3.1e-19, "DD-r²SCAN": 2.8e-19, "HISS": 1.3e-19}, "its_range_among_the_hybrids_in_decades": 0.4, "in_HSE06": {"coupling_eV_per_u½Å": 0.052, "coupling_taken_at": "B_C–Sc_Si(+3)", "Sommerfeld_factor_at_300_K": 2.2e-05, "coefficient_at_300_K_cm³_per_s": 2.9e-12, "cross_section_cm²": {"150 K": 1.3e-20, "450 K": 1.3e-18}, "its_activation_energy_near_300_K_eV": 0.1}}, "agreement_between_methods": {"the_level_lies": {"in the gap's lower half": "HSE06, DD-r²SCAN and HISS", "outside the gap": "r²SCAN"}, "the_lower_barrier_on_the_curves_is": {"the hole's": "HSE06, DD-r²SCAN, HISS and r²SCAN"}, "the_electron's_capture_is": {"inverted": "HSE06, DD-r²SCAN, HISS and r²SCAN"}, "the_hole's_capture_is": {"not inverted": "HSE06 and r²SCAN", "inverted": "DD-r²SCAN and HISS"}, "range_of_λ_among_the_hybrids_as_percent_of_its_mean": 14}, "atoms_in_HSE06": {"orbital_that_takes_the_carrier": "By Löwdin's projections at x = 0.5 and one k-point, which can make like atoms differ, it has 38% on Sc1 (mostly d), 15% on Si1 (mostly p) and 8% on B1 (mostly p), and 6% on the half of the atoms that is furthest from the defect.", "bonds_and_near_distances_that_change_most_Å_from_+3_to_+2": ["Si1–Sc1 2.393 → 2.314", "B1–Sc1 2.056 → 1.992", "C4–Sc1 2.620 → 2.679", "C5–Sc1 2.620 → 2.677", "Si2–C5 1.972 → 1.930", "Si3–C4 1.973 → 1.931"], "columns": "atom | place at x = 0, in Å from the defect's middle | move to x = 1, in Å | moments at x = 0 and 1, in μB | Bader charges likewise", "nearest_atoms": ["B1 | 0.30 0.17 -0.97 | -0.04 -0.02 0.00 | 0.07 0.00 | 1.65 1.55", "Sc1 | -0.30 -0.17 0.97 | 0.03 0.02 -0.04 | 0.41 0.00 | 1.50 1.33", "C1 | 0.24 1.76 -0.78 | -0.01 0.00 -0.01 | 0.01 0.00 | -2.70 -2.71", "C2 | 1.65 -0.68 -0.78 | 0.00 -0.01 -0.01 | 0.01 0.00 | -2.70 -2.71", "C3 | -1.20 -0.69 -0.91 | -0.01 -0.01 -0.02 | 0.02 0.00 | -2.64 -2.67", "Si1 | -1.71 -0.99 2.72 | 0.15 0.09 -0.03 | 0.14 0.00 | 2.46 2.21", "C4 | -1.28 -2.48 1.73 | -0.01 -0.01 0.00 | 0.03 0.00 | -2.80 -2.80", "C5 | -2.79 0.13 1.73 | -0.02 0.00 0.00 | 0.03 0.00 | -2.80 -2.80", "Si2 | -4.42 -0.77 2.37 | 0.03 0.01 0.00 | 0.01 0.00 | 2.84 2.85", "Si3 | -2.88 -3.44 2.37 | 0.02 0.02 0.00 | 0.01 0.00 | 2.83 2.85"]}, "curves_in_HSE06": {"columns": "x | Q in u½Å | the cell's energy in eV above its own minimum, of B_C–Sc_Si(+3) | of B_C–Sc_Si(+2). Brackets mark a point that the curve leaves out, as one charge's electrons are changing their state there or before it, and a dash one that wasn't obtained.", "points": ["-3.72 | -4.01 | 2.687 | (3.877)", "-2.58 | -2.78 | 1.355 | 2.374", "-1.62 | -1.75 | 0.578 | 1.421", "-0.75 | -0.81 | 0.132 | 0.721", "0.00 | 0.00 | 0.000 | 0.259", "0.25 | 0.27 | 0.015 | 0.150", "0.50 | 0.54 | 0.062 | 0.069", "0.75 | 0.81 | 0.140 | 0.018", "1.00 | 1.08 | 0.251 | 0.000", "1.71 | 1.84 | 0.746 | 0.155", "2.38 | 2.57 | 1.467 | 0.615", "3.06 | 3.30 | (2.449) | 1.405", "3.77 | 4.07 | (3.761) | 2.595"]}, "host_crystal": {"primitive_cell_Å": ["3.0779 0.0000 0.0000", "-1.5390 2.6655 0.0000", "0.0000 0.0000 10.0772"], "supercell_matrix": [[0, 4, 0], [2, -1, -1], [-5, -2, 0]], "nearest_image_Å": 12.3, "means_over_directions_in_r²SCAN": {"optical_permittivity": 6.64, "static_permittivity": 10.0, "mean_longitudinal_optical_phonon_meV": 121}, "masses_of_one_band_and_valley_in_HSE06": {"electron": {"density_of_states": 0.35, "harmonic_mean": 0.34}, "hole": {"density_of_states": 1.6, "harmonic_mean": 0.68}}}, "notes_on_the_results": {"notes_with_values_in_HSE06_unless_they_name_another_method": ["The search for starts, in HSE06 or r²SCAN, met a state well under its own lowest B_C–Sc_Si(+3), at this charge or another, in which the host had rearranged further or another defect had formed. That state wasn't taken as a start.", "B_C–Sc_Si(+2) is never the lowest charge (a negative U), by at least 0.15 eV: +3 and 0 are equal at 0.18 eV from the valence band's edge, though their lowest states and its own aren't all on one kind of site.", "The search for starts, in HSE06 or r²SCAN, met a state a little under its own lowest B_C–Sc_Si(+2), at this charge or another, in which the host had rearranged further or another defect had formed. That state wasn't taken as a start.", "In r²SCAN an atom ended over 0.25 Å from its start, so the values are for another structure than HSE06's.", "In r²SCAN the level lies outside the gap, so one of the two charges would give up its carrier to a band."]}, "run_times": ["HSE06 relaxation and search for lower electronic states in our DFT code, 3 runs (160 atoms): 21 to 33 s each on one H100.", "HSE06 in our DFT code: both charges' relaxations, the points of both curves, and the searches for lower electronic states (160 atoms): 194 s on one H100.", "HSE06 relaxation of the perfect supercell, and band edges in the primitive cell, in our DFT code (160 atoms): 12 s on one H200.", "HSE06 electron–phonon couplings with the band edges in our DFT code (160 atoms): 95 s on one H100.", "DD-r²SCAN in our DFT code: both charges' relaxations, the points of both curves, and the searches for lower electronic states (160 atoms): 259 s on one H100.", "DD-r²SCAN relaxation of the perfect supercell, and band edges in the primitive cell, in our DFT code (160 atoms): 15 s on one H100.", "HISS in our DFT code: both charges' relaxations, the points of both curves, and the searches for lower electronic states (160 atoms): 228 s on one H100.", "HISS relaxation of the perfect supercell, and band edges in the primitive cell, in our DFT code (160 atoms): 33 s on one H200.", "r²SCAN in our DFT code: both charges' relaxations, the points of both curves, and the searches for lower electronic states (160 atoms): 1,261 s on 32 vCPUs (AMD EPYC 9755).", "r²SCAN relaxation of the perfect supercell, and band edges in the primitive cell, in our DFT code (160 atoms): 17 s on 32 vCPUs (AMD EPYC)."]}